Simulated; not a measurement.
{"formula": "CaSO4", "space_group": "P6_422", "property": "band gap under pressure", "method": {"name": "r²SCAN, from cells of slightly less and more volume with the shape and atoms relaxed, at 0 K", "program": "dft", "known_error": "In our tests of r²SCAN on nine mostly stiff crystals without moments, the gap's dE/d ln V was on average 1.0 eV from the measured one and its dE/dP 7 meV per GPa, though a soft crystal's error per GPa can be many times that."}, "notes": ["The remaining notes are on the crystal's structure and ground state.", "A real form can lie above another if it is made at high pressure or temperature. DFT can also misrank two forms, as r²SCAN puts rutile above anatase, and hcp Co above bcc.", "The gap in r²SCAN is typically 20 to 30% too narrow, by our tests."], "structure": {"cell": {"a": 6.987, "c": 6.28}, "sites": [["Ca", "3c", 0.5, 0, 0], ["S", "3d", 0.5, 0, 0.5], ["O", "12k", 0.1363, 0.4472, 0.6917]], "relaxed_in": "r²SCAN", "starting_structure": "a measured one from the Crystallography Open Database"}, "values": {"gap_slope_with_pressure_meV_per_GPa": 62.2, "gap_slope_with_log_volume_eV": -4.07, "least_direct_gap_slope_with_log_volume_eV": -4.07, "hydrostatic_bulk_modulus_GPa": 65.5}, "measured": ["Measured on CaSO4 (Cmcm): bulk modulus 54.9 GPa (295 K, Voigt-Reuss-Hill average of measured elastic constants).", "Measured on CaSO4 (anhydrite, Cmcm): bulk modulus 56.1 GPa.", "Measured on CaSO4 (anhydrite, Cmcm): bulk modulus 54 GPa."], "ground_state": {"method": "r²SCAN", "program": "dft", "energy_above_hull_meV_per_atom": 13, "band_gap_eV": 6.54, "magnetic_order": "none"}, "notes_on_the_results": {"notes": ["With 2% less and more volume (steps of 0.02 in ln V), and the shape and atoms relaxed, the pressure changes by +1.38 and −1.24 GPa, which is a bulk modulus of 65.5 GPa. Each 1% of volume changes a by 0.38% and c by 0.24%.", "The r²SCAN gap changes by +81 meV when squeezed and by −82 meV when stretched, so dE/d ln V is −4.07 eV and dE/dP is 62.2 meV per GPa.", "The gap stays direct, so the least direct gap has nearly the same slope.", "The remaining notes are on the crystal's structure and ground state.", "The crystal's relaxation began in space group C222 with 18 atoms in the primitive cell, and ended within 0.03 Å of the higher symmetry of space group P6_422.", "The crystal lies 13 meV per atom above another structure of this formula, a measured one (COD 9017811) in space group Cmcm."]}, "run_times": {"this_property": ["r²SCAN relaxation in a fixed cell, 5 runs (18 atoms, 162 k-points): from 9 s (1 step) to 23 s (4 steps) on 16 vCPUs (AMD EPYC), summing to 74 s.", "r²SCAN single point with band energies, 3 runs (18 atoms, 4×4×4 k-mesh): from 22 s (bands at 28 k-points) to 28 s (bands at 39 k-points) on 4 vCPUs (AMD EPYC), summing to 74 s.", "Together these used 25 vCPU-minutes."]}}